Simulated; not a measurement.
{"formula": "Cd4As2Br3", "space_group": "Pa-3", "property": "the gap in a hybrid made for molecules, with unscreened exchange at long range", "method": {"name": "a long-range corrected hybrid, starting from the crystal as relaxed in r²SCAN+rVV10", "program": "dft", "settings": {"hybrid": "CAM-B3LYP"}, "run_in": "CAM-B3LYP", "as_run": ["The DFT code calculated the crystal as relaxed in r²SCAN+rVV10, with no atom moved, in CAM-B3LYP, which has 19% exact exchange at short range and 65% at long range, with parameters fitted to molecules."], "in_general": "CAM-B3LYP (Yanai et al., 2004) and LC-ωPBE (Vydrov and Scuseria, 2006) lack a crystal's screening. Spin–orbit coupling and zero-point motion are left out. Allowing for those, in our tests CAM-B3LYP's gaps were 1 to 3 eV too wide in semiconductors and main-group oxides, and LC-ωPBE's 4 to 5, reaching 5 and 7 with partly filled d shells. CAM-B3LYP was within about 1 eV in alkali halides and alkaline-earth fluorides. The DFT code gives the levels and the moments. Our own scripts find the band edges, taking levels between the k-mesh's points from a like hybrid of shorter range."}, "notes": ["The DFT code calculated the crystal as relaxed in r²SCAN+rVV10, with no atom moved, in CAM-B3LYP, which has 19% exact exchange at short range and 65% at long range, with parameters fitted to molecules."], "values": {"band_gap_by_CAM-B3LYP_in_eV": 4.31}, "structure": {"cell": {"a": 12.62}, "sites": [["Cd", "8c", 0.2186, 0.2186, 0.2186], ["Cd", "24d", 0.0139, 0.7485, 0.4742], ["As", "8c", 0.101, 0.101, 0.101], ["As", "8c", 0.4453, 0.4453, 0.4453], ["Br", "24d", 0.0679, 0.7389, 0.6888]], "relaxed_in": "r²SCAN+rVV10", "starting_structure": "a measured one from the Crystallography Open Database"}, "notes_on_the_results": {"notes": ["Band gap (CAM-B3LYP): 4.31 eV, direct, at Γ. r²SCAN+rVV10's own gap is 1.45 eV, and direct."]}, "run_times": {"this_calculation": ["CAM-B3LYP single point (72 atoms, 4 k-points): 9.3 min on 32 vCPUs (AMD EPYC)."]}}